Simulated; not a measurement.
{"material": "amorphous SiO₂/largely crystalline HfO₂ with an oxide layer of 75% Ti and 25% Pm", "family": "dipole layers between amorphous silica and largely crystalline hafnia", "design": {"dopant": "Ti", "codopant": "Pm", "share": 25}, "added_cations_1e14_per_cm2": {"Pm": 1.81, "Ti": 5.44}, "method": "Learned potentials made this structure. NEP89 quenched the two films, and PET-MAD relaxed them, and then, with every mass set to 25 u, melted the middle of the stack at 5000 K, held it at 3200 K for 4.5 ps, cooled it to 1400 K in 9 ps and then to 100 K, and relaxed it. r²SCAN in our DFT code at 500 eV (PAW, Γ point, dipole correction) then relaxed it for up to 12 steps, towards 0.12 eV/Å. Atoms tagged 0 stayed where the potentials put them, and those tagged 2 moved as one body. The undoped stacks' and crystalline oxides' values were calculated beforehand in our DFT code, with the same PAW files. A threshold shift is the vacuum step of a blank, which is the same stack with a layer of HfO₂, less this stack's. The learned potential is poor for open 4f shells, so it melted La in place of Pm, and only the DFT relaxation tells the two apart. There Pm is trivalent, with its 4f electrons held in the core, so their levels are left out of the gap.", "check_against_measurements": "This method missed its check: for six elements, differences between mean shifts were 0.32 V off, where 0.25 was allowed and predicting no change gives 0.44. That supports a large change's direction, and not its size. The other quantities are unchecked. No measured shift was compared for Pm. Measured with Ti alone, in other stacks: about +0.25 V for 1 nm of its oxide (Maeng et al., Applied Physics Letters 96, 082905, 2010).", "limits": "There is no silicon channel, gate metal or fixed charge, and the layer was put at the interface by hand. The potentials have no explicit long-range electrostatics. PET-MAD's energies favour large dipoles more than r²SCAN's do, so it probably exaggerates differences between layers. The slab's free faces can set its gap. The melt's height is fixed by an assumed volume for each oxide, which the added thickness mostly repeats.", "note": "This is one small glass. Its step scatters from glass to glass by 0.6 to 1.2 V, depending on the layer, so only the mean of many is a prediction. A state's shares are as our DFT code divides it among the atoms, and another division would give other shares.", "caution": "Some of these results are doubtful; see the notes after them.", "zero_of_the_shifts": "The blank only adds HfO₂ to HfO₂, which should shift nothing, yet its vacuum step lies 0.26 ± 0.05 V from that of the stack with no layer, for an unknown cause. So the zero of these shifts is unsure by about that much, and those from the blank were mostly more negative than the measured ones. This layer's mean shift is negative from the blank and positive from the stack with no layer, so the calculation doesn't show which way it moves a threshold.", "threshold_shift_of_all_cells_V": {"mean": -0.133, "standard_error": 0.073, "cells": 127, "mean_from_the_stack_with_no_layer": 0.135}, "r2SCAN": {"vacuum_step_hafnia_less_silica_eV": -0.972, "slab_gap_eV": 3.011, "highest_filled_state_shares": {"Si": 0.0, "O": 0.94, "Hf": 0.04, "Ti": 0.01, "Pm": 0.0}, "lowest_empty_state_shares": {"Si": 0.01, "O": 0.2, "Hf": 0.01, "Ti": 0.78, "Pm": 0.01}, "threshold_shift_V": -0.941, "largest_force_left_eV_per_angstrom": 0.097, "dopants": {"Pm": {"effective_coordination_number": 6.42, "oxygen_bond_angstrom": 2.439, "share_of_its_oxygens_on_Si": 0.54, "share_of_its_oxygens_on_Hf": 0.38}, "Ti": {"effective_coordination_number": 4.61, "oxygen_bond_angstrom": 1.905, "share_of_its_oxygens_on_Si": 0.56, "share_of_its_oxygens_on_Hf": 0.37}}, "Si_O_Si_bridges": 39, "oxygens_on_one_Si": 18, "O_O_bonds": 0}, "structure_from_the_learned_potentials": {"cell_angstrom": [10.5, 10.5, 29.0], "elements": "Si Si O O O O Si Si O Si Si Si O O Si O O O O O Si Si Si O Si Si O O Si Si O Si O O O O O Si Si O O O O O O O O O O O Si O Si O O O Si O O O Si O O O O O O O O Si Si O O O O O O O O Hf Hf O Hf Hf O O Hf O O Hf Hf O O O Hf O O O O O O O Hf O O Hf Hf Hf Hf O O Hf Hf O O O Hf Hf O O O O O O Hf O O Hf Hf O O O O Hf O O Hf O O O Hf O Hf O Ti O Ti O O O O O Pm Ti Ti Ti O O O O O O Pm Ti O O O", "tags": "01010001011101111101010101100000111011110001101110110101101000011001101012222211222222211221121212121111111222211221222111212212121221111122111111111111111111111111111", "positions_angstrom": [[0.085, 1.847, 6.336], [1.328, 8.532, 9.497], [5.733, 1.923, 8.999], [0.366, 2.525, 13.674], [9.48, 2.924, 5.705], [9.494, 8.159, 6.276], [8.336, 3.964, 6.332], [1.693, 6.638, 14.449], [6.788, 7.422, 6.046], [1.855, 2.541, 13.027], [5.13, 1.647, 10.526], [2.87, 10.427, 11.697], [6.843, 3.628, 5.757], [3.786, 5.734, 10.918], [5.03, 6.779, 10.803], [2.3, 3.912, 12.287], [5.29, 7.374, 12.273], [9.672, 7.871, 12.879], [8.656, 5.58, 6.228], [5.103, 5.179, 13.737], [0.212, 9.227, 6.627], [10.174, 4.958, 10.758], [4.4, 2.756, 8.604], [9.943, 5.064, 12.382], [8.275, 7.118, 6.708], [7.814, 6.833, 9.837], [0.097, 8.098, 10.462], [4.267, 8.167, 5.265], [3.259, 9.254, 6.015], [3.869, 7.798, 8.383], [1.657, 8.867, 5.904], [5.261, 3.991, 6.018], [9.273, 10.177, 11.869], [6.388, 6.127, 10.168], [2.584, 5.667, 15.376], [4.216, 2.88, 5.393], [2.153, 9.511, 10.54], [2.724, 9.592, 14.783], [5.911, 6.583, 13.554], [3.976, 2.861, 10.193], [1.594, 2.156, 5.787], [10.28, 0.24, 6.14], [2.362, 7.375, 8.811], [4.695, 7.974, 9.756], [2.13, 6.439, 12.895], [8.092, 7.309, 8.328], [8.556, 1.612, 9.728], [2.815, 2.559, 14.339], [6.37, 1.61, 11.538], [3.715, 9.208, 7.586], [7.53, 1.183, 15.476], [7.993, 8.148, 10.775], [5.203, 6.975, 5.944], [7.216, 10.137, 15.868], [8.313, 3.641, 7.912], [3.125, 9.743, 13.173], [9.403, 8.6, 11.44], [0.012, 2.103, 7.938], [8.986, 5.801, 10.125], [4.516, 6.73, 7.384], [3.172, 1.799, 6.064], [5.078, 5.465, 5.318], [3.427, 1.845, 7.675], [1.184, 5.531, 10.579], [10.128, 3.58, 9.95], [3.462, 0.288, 5.508], [4.916, 3.97, 7.63], [1.567, 0.234, 15.145], [4.257, 0.37, 10.998], [9.313, 2.744, 8.806], [2.381, 5.406, 11.658], [0.502, 9.185, 8.246], [0.28, 0.545, 18.023], [4.407, 4.282, 21.922], [1.93, 2.526, 23.68], [4.739, 6.031, 23.734], [9.989, 2.524, 23.735], [1.93, 6.029, 23.681], [3.844, 2.73, 16.447], [7.204, 4.21, 19.628], [3.296, 9.528, 22.207], [7.179, 9.53, 23.679], [5.884, 7.777, 23.309], [0.632, 4.273, 23.31], [4.406, 0.779, 21.923], [1.879, 7.779, 21.722], [0.632, 7.775, 23.308], [3.102, 7.708, 18.063], [8.271, 0.715, 18.242], [0.635, 0.774, 23.31], [8.547, 9.527, 22.207], [8.664, 4.409, 14.791], [8.489, 4.038, 17.738], [9.659, 0.776, 21.922], [4.392, 2.507, 18.468], [7.129, 7.775, 21.722], [2.848, 0.945, 17.908], [1.93, 9.526, 23.68], [0.499, 9.508, 20.068], [7.181, 6.03, 23.682], [5.413, 0.777, 18.073], [3.017, 9.616, 19.816], [3.921, 4.282, 15.068], [9.065, 1.718, 15.926], [5.803, 2.493, 19.997], [1.658, 7.745, 19.513], [1.801, 4.333, 19.661], [3.295, 6.03, 22.207], [5.882, 0.777, 23.31], [4.738, 9.527, 23.734], [7.177, 2.526, 23.679], [4.265, 9.543, 18.055], [9.574, 9.54, 18.636], [9.99, 6.025, 23.732], [1.879, 4.278, 21.724], [3.81, 9.645, 15.959], [8.546, 2.524, 22.208], [8.546, 6.025, 22.207], [4.736, 2.531, 23.735], [8.226, 9.479, 20.159], [3.044, 2.429, 20.076], [8.167, 8.122, 17.974], [9.657, 4.273, 21.923], [8.408, 2.586, 20.0], [3.296, 2.53, 22.207], [7.129, 0.777, 21.723], [0.569, 2.691, 19.428], [5.881, 4.279, 23.311], [9.612, 2.273, 18.014], [7.126, 4.279, 21.724], [8.237, 6.01, 20.022], [1.879, 0.78, 21.722], [9.657, 7.776, 21.92], [6.91, 7.739, 19.555], [5.068, 5.224, 16.388], [3.019, 6.12, 20.11], [6.797, 0.716, 19.637], [3.274, 4.358, 18.31], [4.408, 7.779, 21.92], [9.989, 9.525, 23.734], [1.635, 0.762, 19.594], [0.901, 2.808, 16.734], [4.34, 6.104, 18.151], [5.717, 9.418, 19.692], [7.049, 8.148, 16.156], [7.408, 6.087, 16.522], [8.173, 1.325, 11.494], [5.627, 7.938, 17.628], [1.791, 8.227, 14.79], [7.452, 6.223, 13.19], [6.654, 2.545, 15.623], [0.354, 8.132, 17.921], [9.777, 9.737, 14.438], [2.196, 1.775, 16.217], [6.948, 4.354, 16.462], [9.126, 2.812, 14.039], [0.179, 6.229, 14.856], [5.94, 7.628, 14.797], [0.653, 5.856, 19.134], [5.753, 6.018, 19.52], [1.984, 1.259, 12.044], [8.073, 1.06, 13.88], [9.701, 6.25, 17.215], [9.173, 6.064, 13.658], [8.728, 7.964, 15.399], [6.034, 3.809, 18.004], [8.675, 2.835, 12.242]]}, "structure_after_r2SCAN": {"cell_angstrom": [10.5, 10.5, 29.0], "elements": "Si Si O O O O Si Si O Si Si Si O O Si O O O O O Si Si Si O Si Si O O Si Si O Si O O O O O Si Si O O O O O O O O O O O Si O Si O O O Si O O O Si O O O O O O O O Si Si O O O O O O O O Hf Hf O Hf Hf O O Hf O O Hf Hf O O O Hf O O O O O O O Hf O O Hf Hf Hf Hf O O Hf Hf O O O Hf Hf O O O O O O Hf O O Hf Hf O O O O Hf O O Hf O O O Hf O Hf O Ti O Ti O O O O O Pm Ti Ti Ti O O O O O O Pm Ti O O O", "tags": "01010001011101111101010101100000111011110001101110110101101000011001101012222211222222211221121212121111111222211221222111212212121221111122111111111111111111111111111", "positions_angstrom": [[0.085, 1.847, 6.336], [1.35, 8.519, 9.453], [5.733, 1.923, 8.999], [0.511, 2.545, 13.517], [9.48, 2.924, 5.705], [9.494, 8.159, 6.276], [8.336, 3.964, 6.332], [1.937, 6.455, 14.35], [6.788, 7.422, 6.046], [1.997, 2.478, 12.884], [5.171, 1.651, 10.517], [2.95, 10.378, 11.574], [6.843, 3.628, 5.757], [3.882, 5.674, 10.787], [5.106, 6.732, 10.725], [2.485, 3.867, 12.222], [5.394, 7.297, 12.201], [9.896, 7.884, 12.796], [8.656, 5.58, 6.228], [5.408, 5.005, 13.495], [0.212, 9.227, 6.627], [10.264, 4.936, 10.724], [4.4, 2.756, 8.604], [10.11, 5.078, 12.346], [8.275, 7.118, 6.708], [7.889, 6.796, 9.83], [0.156, 8.008, 10.396], [4.267, 8.167, 5.265], [3.259, 9.254, 6.015], [3.869, 7.798, 8.383], [1.657, 8.867, 5.904], [5.261, 3.991, 6.018], [9.407, 10.151, 11.773], [6.461, 6.081, 10.105], [2.902, 5.427, 15.134], [4.216, 2.88, 5.393], [2.192, 9.508, 10.435], [2.868, 9.449, 14.607], [6.126, 6.458, 13.384], [3.987, 2.844, 10.196], [1.594, 2.156, 5.787], [10.28, 0.24, 6.14], [2.362, 7.375, 8.811], [4.734, 7.96, 9.731], [2.242, 6.383, 12.756], [8.092, 7.309, 8.328], [8.55, 1.606, 9.714], [3.031, 2.353, 14.131], [6.396, 1.663, 11.554], [3.715, 9.208, 7.586], [7.78, 1.09, 15.24], [8.07, 8.105, 10.783], [5.203, 6.975, 5.944], [7.611, 10.003, 15.584], [8.313, 3.641, 7.912], [3.208, 9.624, 12.999], [9.504, 8.577, 11.368], [0.012, 2.103, 7.938], [9.079, 5.779, 10.08], [4.516, 6.73, 7.384], [3.172, 1.799, 6.064], [5.078, 5.465, 5.318], [3.427, 1.845, 7.675], [1.294, 5.421, 10.462], [10.153, 3.542, 9.949], [3.462, 0.288, 5.508], [4.916, 3.97, 7.63], [1.649, 0.043, 14.934], [4.352, 0.321, 10.914], [9.313, 2.744, 8.806], [2.489, 5.338, 11.539], [0.502, 9.185, 8.246], [0.631, 0.436, 17.749], [4.792, 4.154, 21.62], [2.315, 2.399, 23.378], [5.124, 5.904, 23.432], [10.374, 2.397, 23.433], [2.316, 5.902, 23.379], [4.171, 2.524, 16.176], [7.578, 4.092, 19.32], [3.682, 9.401, 21.905], [7.564, 9.403, 23.377], [6.269, 7.65, 23.007], [1.018, 4.146, 23.008], [4.792, 0.652, 21.621], [2.264, 7.652, 21.419], [1.017, 7.648, 23.006], [3.441, 7.594, 17.763], [8.624, 0.598, 17.956], [1.02, 0.647, 23.008], [8.932, 9.4, 21.905], [8.785, 4.406, 14.697], [8.887, 3.959, 17.492], [10.044, 0.649, 21.62], [4.764, 2.376, 18.182], [7.514, 7.648, 21.42], [3.21, 0.807, 17.692], [2.315, 9.399, 23.378], [0.862, 9.389, 19.793], [7.566, 5.903, 23.379], [5.782, 0.639, 17.772], [3.374, 9.479, 19.545], [4.235, 4.054, 14.805], [9.31, 1.649, 15.671], [6.169, 2.357, 19.72], [2.01, 7.61, 19.214], [2.176, 4.195, 19.36], [3.681, 5.904, 21.905], [6.267, 0.65, 23.007], [5.124, 9.4, 23.432], [7.562, 2.399, 23.377], [4.573, 9.454, 17.806], [9.946, 9.43, 18.366], [10.375, 5.898, 23.43], [2.264, 4.151, 21.422], [4.004, 9.671, 15.717], [8.931, 2.397, 21.906], [8.932, 5.898, 21.905], [5.122, 2.404, 23.433], [8.584, 9.353, 19.867], [3.412, 2.317, 19.79], [8.506, 8.042, 17.696], [10.042, 4.146, 21.621], [8.783, 2.46, 19.701], [3.682, 2.403, 21.905], [7.514, 0.65, 21.421], [0.932, 2.566, 19.161], [6.267, 4.152, 23.008], [9.948, 2.172, 17.765], [7.512, 4.152, 21.422], [8.62, 5.908, 19.688], [2.264, 0.653, 21.42], [10.043, 7.649, 21.618], [7.252, 7.624, 19.277], [5.399, 5.037, 16.109], [3.393, 5.996, 19.792], [7.154, 0.588, 19.349], [3.655, 4.219, 18.018], [4.793, 7.652, 21.618], [10.374, 9.398, 23.432], [1.978, 0.654, 19.329], [1.261, 2.652, 16.489], [4.676, 5.984, 17.865], [6.062, 9.301, 19.43], [7.329, 7.99, 15.953], [7.67, 6.026, 16.441], [8.2, 1.318, 11.487], [5.948, 7.842, 17.38], [2.116, 8.012, 14.746], [7.684, 6.217, 13.007], [6.906, 2.444, 15.302], [0.679, 7.994, 17.664], [9.897, 9.722, 14.241], [2.501, 1.561, 15.982], [7.268, 4.298, 16.18], [9.277, 2.834, 13.89], [0.438, 6.054, 14.827], [6.152, 7.456, 14.668], [1.023, 5.708, 18.811], [6.122, 5.877, 19.202], [2.055, 1.205, 11.894], [8.311, 0.974, 13.641], [9.947, 6.162, 17.08], [9.374, 6.155, 13.625], [8.984, 7.752, 15.116], [6.435, 3.616, 17.711], [8.709, 2.879, 12.148]]}, "notes_on_the_results": {"known_limit": "Where our DFT code holds a lanthanide's 4f shell in the core, it uses pslibrary's PAW files with an added f projector. That projector was set by agreement with VASP, so a repeat in VASP isn't wholly independent. "}, "run_times": ["melt and quench of 2 cells with the learned potential PET-MAD, 64 runs (167 atoms): 2,032 to 8,424 s each on 4 vCPUs (AMD EPYC, Intel Xeon).", "r²SCAN relaxation in our DFT code, 128 runs (167 atoms): 123 to 1,285 s each on 16 vCPUs (AMD EPYC, Intel Xeon).", "HSE06 single point in our DFT code, 4 runs (167 atoms): 502 to 1,219 s each on 16 vCPUs (AMD EPYC, Intel Xeon)."]}